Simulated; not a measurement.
{"material": "amorphous Hf₂Si₂O₅N₂", "defect": "Hf in place of Si", "method": "These results are calculated by density functional theory, in the hybrid HSE06 unless a key names another functional. The film is modelled by 6 periodic cells, with no surface, which were chosen from 12 for a low energy, a wide gap and few dangling bonds. First the learned potential PET-MAD-S 1.6 quenched them from the melt at about 70 K/ps, with springs to keep hot anions from pairing. r²SCAN then aged each by keeping whichever of over 100 local disturbances lowered it, and r²SCAN+rVV10 relaxed it to zero stress. Plain r²SCAN then relaxed its atoms once more. Each site is a random Si atom of a cell. The film only relaxes about the defect, and isn't melted or annealed with it, so an impurity that was there during growth may be bonded otherwise. Our plane-wave PAW DFT code relaxed each charge at fixed volume and spin, first in r²SCAN (500 eV) from distorted starts and from the neighbouring charges' structures, and then in HSE06 (450 eV) from the best of those, at Γ. Spin–orbit coupling and zero-point motion are left out. Charged cells have Kumagai and Oba's correction, and vertical levels that of Gake et al., both in our own code, with the film's dielectric constants from perturbation theory in r²SCAN, at Γ in one to three of its cells.", "known_error": "In our tests, mostly on vacancies, H and main-group guests in oxides and nitrides, a site's thermodynamic level in HSE06 moved by 0.05 eV in VASP at the same structures (root mean square), by 0.2 in a cell four times as large, and by 0.2 with 60% more starts, which moved a mean of six sites by 0.1. Most hardly moved, and a few by 1 eV or more. Those starts moved HSE06's vertical levels by 0.4 eV, and formation energies in both HSE06 and r²SCAN by 0.2, apart from two sites in Si₃N₄. Where we compared them, HSE06's gaps of such cells lay from about 1.5 eV under measured ones (SiO₂ and AlN) to about 1 over (Nb₂O₅), so whether a level near an edge is in a real film's gap isn't settled.", "check_against_measurements": "We found no measured level of an identified defect in an amorphous nitride. In HSE06, eleven vertical levels in amorphous oxides were 0.9 eV from measured absorption, photoemission and detrapping energies (root mean square), which misses our bar of 0.6, though an absorption also has the attraction that these leave out. The error in a change was 1.2 eV, against 2.1 for predicting none. HSE06's thermodynamic levels in two silicate glasses failed against redox potentials in melts: under 80% of pairs were in order, and changes were worse than predicting none. A melt compensates each charge and these cells don't, and the errors follow the defect's charge, by about 1 eV for each unit.", "definitions": "A level is the Fermi level at which two relaxed charges are equal in energy, whatever barrier lies between them. A vertical level keeps the atoms of its first charge, and has no attraction between electron and hole. Each method's edges are its own highest filled and lowest empty levels of the same cell with nothing added. They can be tail states, and they and the film's own traps can lie on the miscoordinated atoms that a fast quench leaves. U is the level at which a charge gains an electron less that at which it loses one. It is given only at sites where every carrier is on or beside the defect, and the spin on the Hf changes in both steps with no bond between anions made or broken, so its mean needn't be the difference of the mean levels. A carrier counts as spread if under about half of it lies in a sphere of 15 atoms' volume. So small a cell can't hold a shallow, hydrogen-like state. A state with no unpaired electron is spin-restricted. Each method has its own state of each charge, which is the lowest that it found, except that one with a spread carrier has to be 0.7 eV lower to count, and one with a carrier trapped elsewhere 0.5 eV. Charges that weren't tried can be lower, as the film itself can trap further carriers. A bond is any contact within 0.45 Å of the covalent radii's sum that no third atom bridges at over 80°. Formation energies have the Fermi level at the method's own valence edge, and exchange atoms with hcp Hf and Si. They leave out what the glass itself gained, where undoing the defect shows a gain. If the Hf held all the change, its formal valence would be the charge plus 4. An atom's spin or share is that in its Voronoi cell.", "charges_tried": ["+1", "0", "−1"], "site": "5 of 6", "place_angstrom": [4.78, 10.32, 1.49], "bonds_of_the_Si_that_was_there_in_r2scan": "O at 1.59, O at 1.64, O at 1.66, N at 1.70 Å", "the_host_cells_atoms_by_number_of_bonds_in_r2scan": {"Hf": {"4": 2, "5": 2, "6": 10, "7": 6}, "N": {"3": 11, "4": 8, "5": 1}, "O": {"2": 23, "3": 24, "4": 3}, "Si": {"4": 20}}, "structure_before_relaxing_made_from_the_r2scan_host": {"lattice_angstrom": [[10.618, -0.481, -0.106], [-0.513, 11.614, -0.284], [-0.089, -0.256, 11.61]], "positions_angstrom": {"Hf1": [6.09, 10.87, 4.7], "Hf2": [5.88, 0.7, 11.68], "Hf3": [9.76, 3.67, 6.21], "Hf4": [1.76, 4.45, 9.17], "Hf5": [2.47, 8.96, 8.69], "Hf6": [9.91, 1.91, 2.24], "Hf7": [1.46, 0.13, 4.27], "Hf8": [2.86, 9.08, 4.97], "Hf9": [1.27, 7.53, 0.09], "Hf10": [4.61, 1.4, 3.72], "Hf11": [6.99, 8.47, 8.68], "Hf12": [1.08, 6.0, 3.4], "Hf13": [9.9, 6.25, 8.95], "Hf14": [1.81, 0.58, 9.73], "Hf15": [5.32, -0.4, 8.41], "Hf16": [8.43, -0.03, 9.3], "Hf17": [5.89, 6.72, 4.88], "Hf18": [1.42, 6.44, 6.51], "Hf19": [10.07, 9.62, 10.82], "Hf20": [10.38, 9.17, 7.0], "N21": [6.14, 7.63, 6.65], "N22": [10.36, 0.13, 10.39], "N23": [6.43, 0.44, 9.86], "N24": [4.68, 5.22, 5.79], "N25": [2.71, 1.22, 2.49], "N26": [1.7, 9.86, 3.48], "N27": [3.56, 3.17, 3.98], "N28": [1.33, 4.07, 2.5], "N29": [8.08, 9.82, 10.1], "N30": [0.23, 5.09, 7.69], "N31": [3.77, 3.9, 9.77], "N32": [4.62, 10.05, 6.0], "N33": [8.84, 2.13, 9.4], "N34": [4.44, 7.88, 3.98], "N35": [3.41, 7.6, 6.94], "N36": [6.13, 10.68, 0.53], "N37": [3.26, 1.52, 11.28], "N38": [-0.24, 3.24, 0.46], "N39": [10.15, 5.33, 4.83], "N40": [0.63, 1.97, 3.83], "O41": [10.26, 7.29, 3.1], "O42": [2.8, 5.41, 7.72], "O43": [8.35, 2.83, 2.98], "O44": [2.47, 7.1, 2.05], "O45": [5.02, 6.34, 1.87], "O46": [7.47, 2.22, 0.49], "O47": [5.77, 5.27, 11.04], "O48": [8.82, 7.84, 8.15], "O49": [6.4, 3.51, 9.19], "O50": [4.63, 1.17, 7.47], "O51": [4.69, 9.06, 8.51], "O52": [9.15, 0.14, 1.98], "O53": [9.87, 9.94, 2.9], "O54": [4.3, 8.8, 1.39], "O55": [5.83, 2.0, 2.27], "O56": [2.04, 4.97, 5.07], "O57": [7.78, 6.66, 4.2], "O58": [4.47, 3.91, 0.88], "O59": [8.12, 3.71, 7.21], "O60": [2.02, 1.0, 7.81], "O61": [5.23, 5.86, 8.55], "O62": [1.74, 7.43, 4.76], "O63": [2.45, 8.1, 10.43], "O64": [8.56, 4.93, 9.47], "O65": [5.99, 1.1, 5.02], "O66": [6.79, 4.5, 1.77], "O67": [2.13, 4.4, -0.09], "O68": [7.2, 9.95, 3.24], "O69": [10.13, 1.73, 6.39], "O70": [0.36, 5.96, 1.21], "O71": [8.37, 9.26, 0.91], "O72": [1.72, 9.71, 6.63], "O73": [3.01, 10.9, 9.09], "O74": [3.08, 0.7, 5.34], "O75": [7.27, -1.31, 8.09], "O76": [9.26, 10.97, 7.5], "O77": [0.87, 5.91, 10.16], "O78": [10.39, 10.8, 5.43], "O79": [0.55, 10.12, 9.12], "O80": [3.05, 3.07, 6.58], "O81": [-0.44, 8.03, 10.62], "O82": [4.67, 10.92, 3.02], "O83": [0.99, 2.65, 9.65], "O84": [9.69, 7.99, 5.55], "O85": [0.76, 7.8, 7.92], "O86": [1.76, -0.21, 0.22], "O87": [0.51, 9.14, 1.12], "O88": [6.41, 8.04, 10.59], "O89": [8.33, -0.1, 5.69], "O90": [3.76, 11.34, 0.65], "Si91": [7.13, 2.93, 1.91], "Si92": [9.35, 6.81, 4.5], "Si93": [3.2, 1.47, 6.83], "Si94": [5.55, 5.13, 0.95], "Si95": [10.17, 1.83, 10.39], "Si96": [4.04, 7.54, 2.38], "Si97": [8.38, 10.25, 2.23], "Si98": [0.35, 9.21, 2.73], "Si99": [4.81, 8.63, 6.88], "Si100": [9.75, 0.18, 6.35], "Si101": [8.0, 3.52, 8.86], "Si102": [7.07, 9.29, 11.37], "Si103": [0.84, 4.42, 0.93], "Si104": [4.27, 6.06, 7.24], "Si105": [3.4, 3.22, 11.27], "Si106": [2.08, 2.71, 3.21], "Si107": [3.43, 4.12, 5.36], "Si108": [5.3, 4.61, 9.61], "Si109": [2.92, 0.67, 0.92], "Hf110": [4.78, 10.32, 1.49]}}, "gap_in_hse06_ev": 4.62, "gap_in_r2scan_ev": 3.65, "levels": [{"charges": "+1/0", "above_valence_edge_in_hse06_ev": 0.62, "below_conduction_edge_in_hse06_ev": 4.0, "above_valence_edge_in_r2scan_ev": 0.12, "notes_on_hse06": ["Here a carrier lies mainly on the film's atoms beyond the defect's first neighbours at charge +1, in a trap that the film has anyway or that the defect made."]}, {"charges": "0/−1", "above_valence_edge_in_hse06_ev": 4.1, "below_conduction_edge_in_hse06_ev": 0.52, "above_valence_edge_in_r2scan_ev": 3.39}], "vertical_levels": [{"from_charge": "−1", "to_charge": "0", "above_valence_edge_in_hse06_ev": 3.12, "below_conduction_edge_in_hse06_ev": 1.5}], "states_in_hse06": [{"charge": "+1", "unpaired_electrons": 1, "carriers": "some trapped elsewhere in the film", "lowest_of_the_charges_tried_at_fermi_levels": "below 0.62 eV", "formation_energy_in_r2scan_ev": -1.28, "correction_included_in_hse06_ev": 0.39, "bonds_of_the_added_Hf": "O at 1.97, N at 2.02, O at 2.11, O at 2.11, N at 2.40 Å", "atoms_with_most_spin": [{"atom": "N40", "spin": 0.69, "from_the_added_atom_angstrom": 5.7, "bonds": "Si at 1.78, Hf at 2.07, Hf at 2.24 Å"}, {"atom": "N25", "spin": 0.24, "from_the_added_atom_angstrom": 3.9, "bonds": "Si at 1.71, Si at 1.74, Hf at 2.34, Hf at 2.61 Å"}], "other_minima": [{"uncorrected_energy_over_this_in_hse06_ev": 0.11, "unpaired_electrons": 1}], "unpaired_electrons_tried_in_either_method": [1], "starts": {"HSE06": 4, "r²SCAN": 9}, "largest_force_ev_per_angstrom": 0.031, "relaxed_positions_of_atoms_that_moved_over_0.15_angstrom": {"Hf1": [6.09, 11.11, 4.78], "Hf2": [6.13, 0.13, 12.06], "Hf6": [9.92, 1.72, 1.85], "Hf7": [1.5, -0.05, 4.5], "Hf9": [1.35, 7.67, 0.01], "Hf12": [1.06, 5.84, 3.5], "Hf15": [5.36, -0.39, 8.58], "Hf16": [8.4, -0.03, 9.49], "Hf19": [10.01, 9.74, 10.99], "N23": [6.38, 0.33, 10.16], "N24": [4.6, 5.36, 5.64], "N25": [2.56, 1.17, 2.46], "N28": [0.99, 3.84, 2.49], "N29": [8.0, 9.79, 10.33], "N34": [4.6, 8.03, 3.6], "N36": [5.92, 10.01, 0.68], "N37": [2.97, 1.55, 11.25], "N38": [-0.32, 3.47, 0.3], "N39": [10.16, 5.35, 4.99], "N40": [0.62, 1.63, 3.67], "O41": [10.32, 7.17, 3.18], "O43": [8.54, 2.61, 2.98], "O44": [2.95, 5.82, 2.89], "O45": [5.32, 6.13, 1.85], "O46": [7.91, 1.58, 0.83], "O47": [5.8, 5.15, 10.96], "O50": [4.79, 1.1, 7.47], "O52": [9.7, -0.34, 1.56], "O53": [9.84, 9.72, 3.13], "O54": [3.28, 7.9, 1.3], "O55": [5.9, 1.83, 2.17], "O56": [1.87, 4.78, 5.22], "O58": [4.54, 3.76, 0.82], "O60": [2.15, 1.11, 7.81], "O63": [2.49, 8.17, 10.3], "O65": [5.98, 1.33, 4.93], "O66": [7.0, 4.16, 1.49], "O68": [7.3, 10.48, 3.22], "O69": [10.29, 1.75, 6.27], "O70": [0.69, 6.08, 1.31], "O71": [8.27, 8.91, 1.14], "O72": [1.66, 9.76, 6.49], "O75": [7.3, -1.28, 8.24], "O76": [9.29, 11.1, 7.64], "O78": [10.23, 10.79, 5.5], "O80": [3.36, 3.1, 6.57], "O82": [4.46, 10.93, 3.35], "O86": [1.84, -0.35, 0.16], "O88": [6.63, 7.7, 10.54], "O89": [8.22, 0.11, 5.98], "Si91": [7.31, 2.65, 1.94], "Si93": [3.37, 1.51, 6.85], "Si94": [5.7, 4.9, 0.85], "Si96": [4.0, 6.9, 2.43], "Si97": [8.51, 10.13, 2.24], "Si100": [9.72, 0.27, 6.48], "Si102": [7.09, 8.91, 11.51], "Hf110": [4.31, 9.65, 1.85]}}, {"charge": "0", "unpaired_electrons": 0, "lowest_of_the_charges_tried_at_fermi_levels": "above 0.62 eV and below 4.10 eV", "formation_energy_in_r2scan_ev": -1.16, "bonds_of_the_added_Hf": "O at 1.93, O at 2.01, N at 2.02, O at 2.06, O at 2.21 Å", "other_minima": [{"uncorrected_energy_over_this_in_hse06_ev": 0.21, "unpaired_electrons": 0}], "unpaired_electrons_tried_in_either_method": [0], "starts": {"HSE06": 2, "r²SCAN": 9}, "largest_force_ev_per_angstrom": 0.028, "relaxed_positions_of_atoms_that_moved_over_0.15_angstrom": {"Hf1": [6.01, 10.94, 4.81], "N29": [8.17, 9.78, 9.94], "N34": [4.47, 7.98, 3.83], "N36": [6.29, 10.67, 0.34], "O45": [4.93, 5.99, 2.13], "O46": [7.58, 2.1, 0.56], "O47": [5.64, 5.33, 11.12], "O53": [9.61, 9.76, 2.99], "O54": [4.35, 8.32, 1.12], "O58": [4.55, 3.71, 0.82], "O68": [6.86, 10.04, 2.95], "O69": [10.0, 1.72, 6.31], "O82": [4.39, 10.96, 3.42], "O88": [6.5, 8.0, 10.43], "O89": [8.42, -0.25, 5.45], "Si96": [4.0, 7.31, 2.33], "Si98": [0.2, 9.18, 2.76], "Si102": [7.16, 9.25, 11.2], "Hf110": [5.0, 10.02, 1.75]}}, {"charge": "−1", "unpaired_electrons": 1, "carriers": "on or beside the defect", "lowest_of_the_charges_tried_at_fermi_levels": "above 4.10 eV", "formation_energy_in_r2scan_ev": 2.23, "correction_included_in_hse06_ev": -0.15, "bonds_of_the_added_Hf": "O at 1.99, O at 2.12, N at 2.13, O at 2.16, N at 2.60 Å", "atoms_with_most_spin": [{"atom": "Hf110", "spin": 0.55}], "unpaired_electrons_tried_in_either_method": [1], "starts": {"HSE06": 1, "r²SCAN": 10}, "largest_force_ev_per_angstrom": 0.016, "relaxed_positions_of_atoms_that_moved_over_0.15_angstrom": {"Hf1": [6.08, 11.07, 4.71], "Hf2": [6.17, 0.13, 12.03], "Hf6": [9.94, 1.76, 2.0], "Hf9": [1.37, 7.67, 0.03], "Hf12": [1.07, 5.82, 3.51], "Hf15": [5.37, -0.38, 8.57], "Hf19": [10.01, 9.76, 11.01], "N23": [6.42, 0.36, 10.1], "N24": [4.59, 5.31, 5.67], "N27": [3.42, 3.12, 3.95], "N28": [1.03, 3.84, 2.5], "N29": [8.02, 9.79, 10.27], "N34": [4.57, 7.96, 3.7], "N36": [5.94, 10.03, 0.57], "N37": [2.92, 1.58, 11.24], "N38": [-0.3, 3.43, 0.35], "N39": [10.15, 5.34, 5.0], "N40": [0.54, 1.71, 3.74], "O41": [10.31, 7.16, 3.18], "O43": [8.5, 2.69, 3.04], "O44": [2.95, 5.8, 2.91], "O45": [5.33, 6.1, 1.9], "O46": [7.94, 1.58, 0.88], "O52": [9.75, -0.32, 1.52], "O53": [9.82, 9.72, 3.11], "O54": [3.26, 7.84, 1.31], "O55": [5.91, 1.86, 2.19], "O56": [1.86, 4.79, 5.25], "O58": [4.53, 3.77, 0.82], "O65": [5.99, 1.28, 4.94], "O66": [7.0, 4.16, 1.45], "O68": [7.31, 10.53, 3.12], "O70": [0.68, 6.07, 1.32], "O71": [8.31, 8.94, 1.07], "O80": [3.31, 3.08, 6.59], "O82": [4.45, 10.92, 3.31], "O86": [1.85, -0.33, 0.16], "O88": [6.68, 7.69, 10.49], "O89": [8.27, 0.01, 5.87], "Si91": [7.31, 2.66, 1.95], "Si94": [5.69, 4.9, 0.87], "Si96": [4.0, 6.9, 2.47], "Si97": [8.52, 10.16, 2.18], "Si102": [7.09, 8.93, 11.45], "Si106": [1.96, 2.58, 3.19], "Hf110": [4.22, 9.68, 1.77]}}]}